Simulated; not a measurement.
{"formula": "TmTe", "space_group": "Fm-3m", "property": "the elastic constants, and the bulk, shear and Young's moduli", "method": {"name": "small strains, starting from the crystal as relaxed in PBE", "program": "our DFT code", "run_in": "PBE", "as_run": ["Our DFT code strained the relaxed crystal, in PBE."], "in_general": "The cell is strained slightly along each independent direction, its atoms are relaxed, and the elastic constants are read from the stresses, in the ground state's own method and magnetic order. The moduli are Hill's means for a dense polycrystal at 0 K. They say how a perfect crystal gives at first, and nothing of when it yields or breaks. Our DFT code, VASP or ABINIT gives the forces and stresses, and our own scripts fit the constants to them. Outside our DFT code they also relax the atoms, and they correct VASP's stress for its cutoff.", "caveats": ["The ground state's runs didn't search the filling of the open d or f shell, so a state of lower energy, perhaps with a gap, may have been missed.", "Its ground states have the 4f electrons of Tm in the valence, without multiplets, so a moment is a spin moment alone. The real Tm²⁺ ion also has a larger orbital moment."]}, "notes": ["Our DFT code strained the relaxed crystal, in PBE."], "caution": "Some of these results are doubtful; see the notes after them.", "structure": {"cell": {"a": 6.289}, "sites": [["Tm", "4a", 0, 0, 0], ["Te", "4b", 0.5, 0.5, 0.5]], "relaxed_in": "PBE", "starting_structure": "a measured one from the Crystallography Open Database"}, "values": {"bulk_modulus_in_GPa": null, "shear_modulus_in_GPa": null, "Young's_modulus_in_GPa": null}, "notes_on_the_results": {"notes": ["Stiffness: no reliable result. A strained cell lies 7.7 meV per atom lower than it would if its stress were linear in the strain, so the stresses give no reliable elastic constants. That can happen where a strain lets an open shell's orbitals or spins settle into another state, or where the crystal is near an instability.", "A linear fit to the stresses all the same gives, in GPa, C₁₁ = 106, C₁₂ = 6.7, C₄₄ = 18.7 (atoms relaxed under strains of about 2%). Hill's mean of those gives a bulk modulus of 40.0 GPa and a shear modulus of 28.0 GPa. These numbers may be far off, and don't count as results."]}, "run_times": {"this_calculation": ["Our DFT code, PBE relaxation in a fixed cell for the elastic constants, 2 runs (2 atoms, 18×18×18 k-mesh, spin-polarised, 1 step): 25 to 49 s each on 16 vCPUs.", "Our DFT code, PBE relaxation in a fixed cell for the elastic constants (2 atoms, 18×18×18 k-mesh, spin-polarised, 1 step): 10 s on 4 vCPUs (AMD EPYC).", "Together these used 20 vCPU-minutes."]}}